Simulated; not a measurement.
{"formula": "BaAu2SiSe4", "space_group": "I222", "property": "band gap under pressure", "method": {"name": "r²SCAN+rVV10, from cells of slightly less and more volume with the shape and atoms relaxed, at 0 K", "program": "dft", "known_error": "In our tests of r²SCAN on nine mostly stiff crystals without moments, the gap's dE/d ln V was on average 1.0 eV from the measured one and its dE/dP 7 meV per GPa, though a soft crystal's error per GPa can be many times that."}, "notes": ["The slopes leave out spin–orbit coupling, which can change them."], "caution": "The crystal's structure or ground state is in some doubt; see the notes after the results.", "structure": {"cell": {"a": 6.599, "b": 7.921, "c": 8.252}, "sites": [["Ba", "2a", 0, 0, 0], ["Au", "4j", 0, 0.5, 0.1762], ["Si", "2c", 0, 0, 0.5], ["Se", "8k", 0.1929, 0.1739, 0.6605]], "relaxed_in": "r²SCAN+rVV10", "starting_structure": "a calculated one, made by putting other elements into a structure from the Materials Project or the Crystallography Open Database and relaxing it with the learned potential PET-OMat"}, "values": {"gap_slope_with_pressure_meV_per_GPa": -165, "gap_slope_with_log_volume_eV": 5.46, "least_direct_gap_slope_with_log_volume_eV": 5.75, "hydrostatic_bulk_modulus_GPa": 33.0}, "ground_state": {"method": "r²SCAN+rVV10", "program": "dft", "energy_above_hull_meV_per_atom": 26, "band_gap_eV": 0.9, "band_gap_with_spin_orbit_eV": 0.86, "magnetic_order": "none"}, "notes_on_the_results": {"notes": ["With 2% less and more volume (steps of 0.02 in ln V), and the shape and atoms relaxed, the pressure changes by +0.70 and −0.63 GPa, which is a bulk modulus of 33.0 GPa. Each 1% of volume changes a by 0.05%, b by 0.57% and c by 0.37%.", "The r²SCAN+rVV10 gap changes by −113 meV when squeezed and by +106 meV when stretched, so dE/d ln V is 5.46 eV and dE/dP is −165.3 meV per GPa.", "The least direct gap changes by −118 meV when squeezed and by +112 meV when stretched, so its dE/d ln V is 5.75 eV and its dE/dP is −174.2 meV per GPa.", "The remaining notes are on the crystal's structure and ground state.", "At its size, the gap in r²SCAN+rVV10 is typically 20 to 40% too narrow, by our tests, and can be under half the real one."]}, "run_times": {"this_property": ["r²SCAN+rVV10 relaxation in a fixed cell, 6 runs (8 atoms, 192 k-points): from 9 s (1 step) to 20 s (4 steps) on 16 vCPUs (AMD EPYC), summing to 97 s.", "r²SCAN+rVV10 single point with band energies, 3 runs (8 atoms, bands at 37 k-points): from 16 s (45 k-points) to 24 s (96 k-points) on 4 vCPUs (AMD EPYC), summing to 62 s.", "Together these used 30 vCPU-minutes."]}}